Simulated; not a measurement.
{"formula": "WNi4Pt", "space_group": "F-43m", "property": "magnetic ordering temperature, exchange couplings and magnons", "method": {"name": "r²SCAN linear response, with a classical Monte Carlo", "program": "The DFT code and UppASD 6.0.2"}, "notes": ["The spins are turned slightly, with all the electrons free to relax, and the energy is mapped on E = −Σ J e·e over pairs of unit vectors, so a positive J favours parallel spins.", "The Curie–Weiss temperature is much rougher than an ordering temperature, and can have the wrong sign where couplings compete.", "A coupling's neighbours are the number of such pairs that an atom of its first site has, on average.", "The values leave out spin–orbit coupling."], "caution": "Some of these results are doubtful; see the notes after them.", "structure": {"cell": {"a": 6.569}, "sites": [["W", "4a", 0, 0, 0], ["Ni", "16e", 0.6251, 0.6251, 0.6251], ["Pt", "4c", 0.25, 0.25, 0.25]], "relaxed_in": "r²SCAN", "starting_structure": "a calculated one from the Alexandria database"}, "values": {"curie_temperature_K": 84, "mean_field_temperature_K": 136, "curie_weiss_temperature_K": 136, "model_keeps_the_order": true, "magnon_bandwidth_meV": 330, "mean_spins_with_what_they_induce_μB": {"Ni": 0.3}, "chief_couplings": [{"pair": "Ni–Ni", "distance_Å": 2.32, "neighbours": 6, "J_meV": 5.57}, {"pair": "Ni–Ni", "distance_Å": 4.02, "neighbours": 12, "J_meV": 0.01}, {"pair": "Ni–Ni", "distance_Å": 4.65, "neighbours": 6, "J_meV": 1.15}, {"pair": "Ni–Ni", "distance_Å": 4.65, "neighbours": 6, "J_meV": -0.21}, {"pair": "Ni–Ni", "distance_Å": 5.19, "neighbours": 6, "J_meV": -0.61}, {"pair": "Ni–Ni", "distance_Å": 5.19, "neighbours": 6, "J_meV": -0.13}, {"pair": "Ni–Ni", "distance_Å": 6.14, "neighbours": 12, "J_meV": 0.08}, {"pair": "Ni–Ni", "distance_Å": 6.14, "neighbours": 12, "J_meV": 0.0}, {"pair": "Ni–Ni", "distance_Å": 6.97, "neighbours": 6, "J_meV": -0.32}, {"pair": "Ni–Ni", "distance_Å": 6.97, "neighbours": 6, "J_meV": -0.13}, {"pair": "Ni–Ni", "distance_Å": 6.97, "neighbours": 6, "J_meV": 0.07}, {"pair": "Ni–Ni", "distance_Å": 8.37, "neighbours": 6, "J_meV": 0.18}, {"pair": "Ni–Ni", "distance_Å": 8.37, "neighbours": 30, "J_meV": 0.06}]}, "ground_state": {"method": "r²SCAN", "program": "dft", "energy_above_hull_meV_per_atom": 22, "magnetic_order": "ferromagnetic"}, "notes_on_the_results": {"notes": ["In this calculation it is a metal.", "All of one atom's couplings add up to: Ni +35.0 meV. The model fades them out between 12 and 24 Å, and each sum is of the faded ones, though the chief couplings are given whole.", "In the model this order is stable against every small turn, so no spiral, canting or other order lies lower. But the DFT code, with all the couplings that its k-mesh gives and none faded out, warned that the order is unstable. So it is doubtful that the order holds, though the model keeps it.", "Moments this small change their size as they turn, which the model leaves out, so the temperatures may be wrong by a factor of two or more. Couplings that oppose this order cancel 32% of those that favour it. The Monte Carlo's figure is sensitive to errors in that share.", "The magnons are from linear spin-wave theory without anisotropy, and the stiffness D of ħω = Dq² is 49 meV Å². That is an exchange stiffness A of 0.33 pJ/m. But the long waves depend too much on distant couplings for that to be given as a value. The higher magnons would be broadened by the electrons' spin flips. The model holds these small moments at a fixed size, so its magnons may be far off.", "The response is on a k-mesh of 1,331 points, with a smearing of 0.1 eV.", "A metal's distant couplings converge slowly. In our test on 142 metals of up to 16 atoms, by the force theorem, a k-mesh 1.5 times as fine, with the couplings faded out by 36 Å, changed the mean-field temperature by a median 1%. It changed those stiffnesses and magnon speeds that we would give as values by a median 3%, and one in ten by over 14%, and it reversed the order's stability against small turns in 9 of the metals.", "The remaining notes are on the crystal's structure and ground state.", "DFT often gives a metal weak moments that the real one lacks, so this one's may not be real."]}, "run_times": {"this_property": ["r²SCAN single point (6 atoms, 6×6×6 k-mesh, spin-polarised, light settings): 7 s on 4 vCPUs (AMD EPYC).", "r²SCAN single point with exchange couplings (6 atoms, 11×11×11 k-mesh, spin-polarised): 11 min on 8 vCPUs (Intel Xeon).", "UppASD, classical Heisenberg Monte Carlo temperature scan with the model's ground state and spin waves (4 spins and 6,464 couplings per cell, supercells of some thousands of spins): 9.3 min on 4 vCPUs (AMD EPYC).", "Together these used 2.1 vCPU-hours."]}}